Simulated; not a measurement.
{"formula": "Ga2TeSeS", "space_group": "Cc", "property": "spin–orbit splittings at the band edges", "method": {"name": "r²SCAN with spin–orbit coupling", "program": "dft", "known_error": "In our tests on 11 semiconductors with no atom heavier than tellurium, r²SCAN's split-off energies were typically 5% under the measured ones (in Carrier and Wei, arXiv:cond-mat/0403409), while its gaps are usually too narrow, and its spin splittings have had only one test against measurement (Sakano et al., arXiv:1205.3005)."}, "notes": ["The bands, and so the gap, were made self-consistent with spin–orbit coupling, with no atom moved.", "Coordinates of k are in the reciprocal axes of the conventional cell.", "The remaining notes are on the crystal's structure and ground state.", "The gap in r²SCAN+rVV10 is typically 20 to 30% too narrow, by our tests."], "caution": "Some of these results are doubtful; see the notes after them.", "structure": {"cell": {"a": 11.679, "b": 7.116, "c": 7.424, "beta": 120.84}, "sites": [["Ga", "4a", 0, 0.0506, 0], ["Ga", "4a", 0.1727, 0.393, 0.5125], ["Te", "4a", 0.0193, 0.4083, 0.106], ["Se", "4a", 0.2068, 0.1002, 0.6764], ["S", "4a", 0.3682, 0.4356, 0.133]], "relaxed_in": "r²SCAN+rVV10", "starting_structure": "a calculated one from the Open Quantum Materials Database"}, "values": {"r²SCAN_gap_without_the_coupling_eV": 1.83, "r²SCAN_gap_with_the_coupling_eV": 1.75, "valence_top_at": "near k = (0.07, 0, 0.03)", "conduction_bottom_at": "Γ", "valence_spin_splitting_meV": 56, "valence_spin_splitting_coefficient_α_eV_Å": 0.52, "conduction_spin_splitting_meV": 0, "conduction_spin_splitting_coefficient_α_eV_Å": 0.16}, "ground_state": {"method": "r²SCAN+rVV10", "program": "dft", "energy_above_hull_meV_per_atom": 45, "magnetic_order": "none"}, "notes_on_the_results": {"notes": ["Without the coupling, the valence edge at Γ has three levels within 481 meV. With it, the second pair of levels there lies 392 meV lower than the first, and the third 681 meV lower. The closest fit to one threefold level has a split-off energy of 361 meV. That doesn't count as a value, since levels so far apart may be unrelated, and fit by chance.", "Without the coupling, the conduction edge isn't a threefold level that lies clear of the other bands, so it gets no split-off energy.", "Spins at the valence edge: the band's two branches lie 56 meV apart. The edge lies 0.067 Å⁻¹ from Γ, where time reversal makes them meet, and 18 meV higher than the band there. Near Γ they part by 2αk, with a linear coefficient α of 0.52 eV Å roughly along [1 0 2], 0.18 along [0 1 0], and next to nothing at right angles to both. The spins keep mostly to one axis, along [0 1 0]. Their component along it makes up 91% of their squared length, with each direction of k weighted by its splitting squared. Rashba's pattern makes up 79% of the spins' squared length, with the same weights.", "Spins at the conduction edge: the band's two branches lie within 1 meV of each other. Near Γ they part by 2αk, with a linear coefficient α of 0.16 eV Å roughly along [1 0 2] and next to nothing across it. The spins keep mostly to one axis, along [0 1 0]. Their component along it makes up 92% of their squared length, with each direction of k weighted by its splitting squared. Rashba's pattern makes up 43% of the spins' squared length, with the same weights."]}, "run_times": {"this_property": ["r²SCAN single point, 2 runs (10 atoms): 10 s (36 k-points) and 28 s (144 k-points) on 4 vCPUs (AMD EPYC).", "r²SCAN single point with band energies, 2 runs (10 atoms, 36 k-points): 12 s (bands at 5 k-points) and 30 s (bands at 75 k-points) on 4 vCPUs (AMD EPYC).", "r²SCAN+SOC single point with band energies (10 atoms, 36 k-points, with a search for the band edges over many further k-points): 42 s on 16 vCPUs (AMD EPYC).", "Together these used 17 vCPU-minutes."]}}